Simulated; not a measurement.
{"formula": "C10H8Br2HgN2S2", "space_group": "C2/c", "property": "orbital make-up of the electronic states", "method": {"name": "r²SCAN+rVV10, with Löwdin's projections of the states", "program": "our DFT code", "known_error": "In our tests on 61 crystals, our DFT code and VASP agreed within 0.05 eV on a centre and 1 point on a share nine times in ten, but another choice of orbitals often changes a share by 10 to 60% of itself, and typically moves a centre by 0.1 eV, or by 0.3 for an early metal's d and 0.7 for a metal's p."}, "notes": ["Our DFT code projects the states on free atoms' orbitals, made orthogonal by Löwdin's method, and our own script averages over energy, so counts and shares are approximate.", "A shell's centre is the mean energy of the middle 80% of its filled states, over all its element's atoms, and its marks are the means around their 10% and 90% points. Its count includes its share of the bonds, so a formally empty shell has one too.", "What a shell has below the lowest energy that is counted, as in the 2s bands of N, O and F, is left out, so its count can be short.", "Energies are from the valence-band top, and states are counted down to −12 eV, or −17 for Hg 5d. A shell may have gaps between its marks, so its centre is a mean and needn't be a level. Weight in a distant band can pull a mark far out, and the centre too.", "The shares of the highest filled and the lowest empty state are means over any states that are degenerate with them. Those within 0.3 eV can differ, since a flatter band nearby can outweigh that state.", "The rest of the states lies in shells that aren't named, such as most elements' outer s, or in no orbital, as between the atoms. Most metals' empty p shells aren't projected on, so their neighbours' counts and shares take in part of that weight.", "These states are calculated without spin–orbit coupling, which would split Br 4p and Hg 5d.", "The remaining notes are on the crystal's structure and ground state.", "The gap in r²SCAN+rVV10 is typically 20 to 30% too narrow, by our tests."], "values": {"filled_shells": {"N 2p": {"electrons_per_atom": 3.6, "centre_eV": -4.04, "lower_mark_eV": -9.5, "upper_mark_eV": -0.5}, "H 1s": {"electrons_per_atom": 0.7, "centre_eV": -5.78, "lower_mark_eV": -9.9, "upper_mark_eV": -3.2}, "Hg 5d": {"electrons_per_atom": 9.9, "centre_eV": -5.22, "lower_mark_eV": -5.8, "upper_mark_eV": -3.4}, "C 2p": {"electrons_per_atom": 2.8, "centre_eV": -4.84, "lower_mark_eV": -9.3, "upper_mark_eV": -1.1}, "S 3p": {"electrons_per_atom": 3.8, "centre_eV": -2.81, "lower_mark_eV": -6.7, "upper_mark_eV": -0.2}, "Br 4p": {"electrons_per_atom": 5.6, "centre_eV": -0.94, "lower_mark_eV": -3.0, "upper_mark_eV": -0.3}}, "shares_within_0.3_eV_of_the_valence_band_top_percent": {"S 3p": 33, "Br 4p": 28, "C 2p": 18, "N 2p": 11, "Hg 5d": 4, "H 1s": 1, "the rest": 6}, "shares_within_0.3_eV_of_the_conduction_band_bottom_percent": {"C 2p": 44, "N 2p": 16, "Br 4p": 9, "S 3p": 7, "H 1s": 1, "Hg 5d": 1, "the rest": 23}, "shares_of_the_highest_filled_state_percent": {"S 3p": 48, "Br 4p": 21, "C 2p": 18, "N 2p": 6, "Hg 5d": 2, "the rest": 5}, "shares_of_the_lowest_empty_state_percent": {"C 2p": 43, "N 2p": 13, "Br 4p": 12, "S 3p": 2, "Hg 5d": 1, "H 1s": 1, "the rest": 28}}, "structure": {"cell": {"a": 13.357, "b": 9.677, "c": 11.024, "beta": 92.36}, "sites": [["N", "8f", 0.0264, 0.1726, 0.415], ["H", "8f", 0.1029, 0.3062, 0.8582], ["H", "8f", 0.113, 0.1296, 0.0207], ["H", "8f", 0.1672, 0.2297, 0.3626], ["H", "8f", 0.1897, 0.414, 0.5177], ["Hg", "4e", 0, 0.0069, 0.25], ["C", "8f", 0.0445, 0.3749, 0.5929], ["C", "8f", 0.0413, 0.2936, 0.9181], ["C", "8f", 0.047, 0.1944, 0.0086], ["C", "8f", 0.1091, 0.2505, 0.4262], ["C", "8f", 0.1215, 0.353, 0.513], ["S", "8f", 0.0637, 0.5058, 0.7031], ["Br", "8f", 0.1822, 0.0476, 0.7242]], "relaxed_in": "r²SCAN+rVV10", "starting_structure": "a measured one from the Crystallography Open Database"}, "ground_state": {"method": "r²SCAN+rVV10", "program": "our DFT code", "energy_above_hull_meV_per_atom": 273, "magnetic_order": "none"}, "notes_on_the_results": {"notes": ["The remaining notes are on the crystal's structure and ground state.", "Its volume ends 6% smaller than in the measured structure from which it began. The calculation leaves out thermal and zero-point expansion."]}, "run_times": {"this_property": ["Our DFT code, r²SCAN+rVV10 single point with density of states (50 atoms, 48 k-points, 245-point k-mesh for the density of states): 81 s on 16 vCPUs (AMD EPYC)."]}}